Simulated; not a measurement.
{"material": "amorphous SiO₂/largely crystalline HfO₂ with an oxide layer of Nb", "family": "dipole layers between amorphous silica and largely crystalline hafnia", "design": {"dopant": "Nb", "codopant": null, "share": 50}, "added_cations_1e14_per_cm2": {"Nb": 7.26}, "method": "Learned potentials made this structure. NEP89 quenched the two films, and PET-MAD relaxed them, and then, with every mass set to 25 u, melted the middle of the stack at 5000 K, held it at 3200 K for 4.5 ps, cooled it to 1400 K in 9 ps and then to 100 K, and relaxed it. r²SCAN at 500 eV (PAW, Γ point, dipole correction) then relaxed it for up to 12 steps, towards 0.12 eV/Å. Atoms tagged 0 stayed where the potentials put them, and those tagged 2 moved as one body. The undoped stacks' and crystalline oxides' values were calculated beforehand in the DFT code, with the same PAW files. A threshold shift is the vacuum step of a blank, which is the same stack with a layer of HfO₂, less this stack's.", "check_against_measurements": "This method missed its check: for six elements, differences between mean shifts were 0.32 V off, where 0.25 was allowed and predicting no change gives 0.44. That supports a large change's direction, and not its size. The other quantities are unchecked. No measured shift was compared for Nb.", "limits": "There is no silicon channel, gate metal or fixed charge, and the layer was put at the interface by hand. The potentials have no explicit long-range electrostatics. PET-MAD's energies favour large dipoles more than r²SCAN's do, so it probably exaggerates differences between layers. The slab's free faces can set its gap. The melt's height is fixed by an assumed volume for each oxide, which the added thickness mostly repeats.", "note": "This is one small glass. Its step scatters from glass to glass by 0.6 to 1.2 V, depending on the layer, so only the mean of many is a prediction. A state's shares are as the DFT code divides it among the atoms, and another division would give other shares.", "zero_of_the_shifts": "The blank only adds HfO₂ to HfO₂, which should shift nothing, yet its vacuum step lies 0.26 ± 0.05 V from that of the stack with no layer, for an unknown cause. So the zero of these shifts is unsure by about that much, and those from the blank were mostly more negative than the measured ones. This layer's mean shift is negative from the blank and positive from the stack with no layer, so the calculation doesn't show which way it moves a threshold.", "threshold_shift_of_all_cells_V": {"mean": -0.194, "standard_error": 0.054, "cells": 128, "mean_from_the_stack_with_no_layer": 0.071}, "r2SCAN": {"vacuum_step_hafnia_less_silica_eV": -1.046, "slab_gap_eV": 3.397, "highest_filled_state_shares": {"O": 0.95, "Si": 0.0, "Hf": 0.05, "Nb": 0.0}, "lowest_empty_state_shares": {"O": 0.33, "Si": 0.0, "Hf": 0.05, "Nb": 0.62}, "threshold_shift_V": -0.513, "largest_force_left_eV_per_angstrom": 0.349, "dopants": {"Nb": {"effective_coordination_number": 4.88, "oxygen_bond_angstrom": 1.932, "share_of_its_oxygens_on_Si": 0.19, "share_of_its_oxygens_on_Hf": 0.72}}, "Si_O_Si_bridges": 44, "oxygens_on_one_Si": 8, "O_O_bonds": 0}, "structure_from_the_learned_potentials": {"cell_angstrom": [10.5, 10.5, 30.0], "elements": "O O Si O O O O Si Si O O Si O O O Si O O Si Si Si O O Si O O O Si O O Si Si O O O O O Si Si O O O Si Si O O Si O O Si O O O O O O O O O Si O Si Si O O O O Si Si O O Si O Hf O Hf O Hf Hf O O Hf Hf O O O O Hf O O O O O O O Hf O Hf O Hf O Hf O O Hf O O Hf O O O Hf O Hf O O O O O Hf O O O Hf O O O O Hf Hf O Hf Hf Hf O O O Hf O O O O O Hf O O O O O O O O O O O O O Nb O O Nb Nb Nb O Nb O O Nb O Nb O Nb", "tags": "0111010001010011100100100000110011000100101011101110101000011010111101111122111211212222112221121111121221112222222211111211121212211212222112221111111111111111111111111111", "positions_angstrom": [[2.293, 9.936, 7.292], [6.746, 0.069, 10.618], [3.651, 6.912, 11.231], [2.582, 5.806, 10.66], [10.026, 10.475, 7.498], [9.028, 8.955, 10.616], [7.614, 9.796, 6.189], [3.198, 8.731, 6.698], [0.568, 2.601, 8.766], [4.296, 2.059, 13.281], [9.346, 1.275, 5.401], [2.815, 9.902, 10.445], [1.461, 1.271, 8.773], [9.196, 4.045, 5.532], [5.67, 3.826, 12.006], [6.412, 6.359, 9.874], [7.129, 8.946, 12.507], [6.15, 9.936, 8.344], [1.002, 10.329, 8.192], [7.199, 4.121, 11.757], [3.392, 6.002, 7.574], [3.493, 7.612, 7.851], [3.007, 9.6, 20.998], [0.441, 7.893, 5.898], [5.853, 1.203, 6.383], [0.282, 7.858, 7.539], [1.754, 5.787, 7.641], [6.083, 5.442, 6.84], [6.868, 7.875, 10.088], [4.108, 0.253, 9.849], [0.398, 6.431, 8.35], [9.341, 2.633, 6.321], [7.36, 5.187, 10.52], [3.47, 3.268, 10.861], [2.081, 8.043, 5.626], [0.166, 2.857, 7.224], [4.703, 9.292, 6.216], [2.878, 4.395, 9.858], [6.062, 10.117, 6.728], [10.09, 9.16, 5.317], [3.719, 6.973, 12.853], [6.029, 2.026, 8.844], [3.838, 5.801, 13.941], [9.2, 10.286, 6.092], [1.443, 9.51, 9.567], [1.453, 3.834, 9.337], [0.86, 10.458, 12.538], [9.614, 5.577, 7.754], [10.182, 1.008, 12.028], [4.178, 3.322, 12.331], [9.852, 2.446, 9.814], [6.267, 6.156, 8.283], [2.899, 1.919, 15.385], [4.55, 5.86, 6.373], [2.258, 0.237, 11.729], [10.116, 6.56, 5.386], [7.469, 5.895, 6.067], [5.995, 3.833, 6.844], [8.076, 2.392, 7.301], [5.688, 0.512, 9.464], [9.678, 6.755, 12.176], [9.087, 5.544, 6.177], [9.595, 2.397, 11.412], [3.85, 4.76, 8.544], [5.318, 5.516, 14.606], [7.782, 4.824, 13.124], [5.016, 6.278, 10.669], [10.18, 7.93, 11.122], [6.465, 2.39, 7.326], [8.007, 2.723, 11.555], [0.223, 6.942, 9.893], [7.432, 9.114, 10.952], [7.383, 2.196, 20.459], [8.176, 3.975, 20.454], [4.679, 0.463, 22.674], [8.171, 1.725, 24.253], [0.296, 6.812, 16.832], [1.201, 5.58, 20.452], [4.59, 5.474, 16.835], [6.417, 2.876, 24.682], [9.282, 9.029, 17.96], [6.761, 9.44, 14.351], [9.917, 4.311, 23.15], [7.468, 0.461, 18.594], [4.678, 5.713, 22.668], [9.924, 0.435, 24.627], [1.168, 0.468, 22.669], [4.673, 6.973, 24.25], [8.618, 9.915, 15.053], [6.68, 5.669, 16.804], [9.927, 8.126, 24.68], [8.174, 8.441, 22.867], [4.676, 8.44, 22.861], [6.377, 10.062, 20.988], [10.004, 4.413, 21.076], [4.672, 1.725, 24.253], [2.639, 9.778, 16.456], [4.644, 5.64, 20.596], [2.825, 6.905, 21.006], [6.725, 2.305, 18.081], [8.353, 3.585, 18.508], [1.169, 1.726, 24.252], [1.096, 4.034, 19.056], [1.168, 3.192, 22.86], [1.17, 6.976, 24.247], [10.128, 6.785, 19.775], [2.976, 4.359, 20.838], [1.292, 5.234, 16.099], [6.428, 0.435, 24.624], [4.671, 3.187, 22.858], [2.92, 5.683, 24.612], [9.924, 9.563, 23.153], [8.167, 5.719, 22.67], [2.92, 4.306, 23.148], [8.168, 3.192, 22.862], [1.163, 5.716, 22.667], [2.713, 1.593, 20.364], [4.293, 7.476, 17.387], [4.983, 7.419, 19.874], [3.056, 3.17, 18.922], [2.016, 6.795, 18.753], [2.921, 8.123, 24.678], [1.854, 1.825, 17.839], [4.558, 0.474, 20.404], [9.879, 9.775, 21.057], [6.422, 5.683, 24.626], [10.085, 1.439, 19.727], [6.421, 8.125, 24.683], [8.199, 0.354, 20.498], [6.427, 9.558, 23.156], [8.179, 0.468, 22.671], [1.109, 0.297, 20.443], [10.462, 2.643, 17.991], [6.42, 4.31, 23.152], [3.39, 4.446, 13.204], [9.919, 2.877, 24.68], [2.921, 0.434, 24.62], [8.173, 6.973, 24.254], [2.92, 2.875, 24.678], [4.643, 4.733, 18.775], [6.417, 4.718, 20.998], [1.173, 8.443, 22.856], [9.918, 5.684, 24.622], [2.924, 9.559, 23.153], [10.325, 0.794, 16.824], [0.23, 3.62, 16.327], [6.273, 0.898, 14.431], [7.871, 1.73, 16.549], [5.532, 3.294, 16.341], [1.378, 9.26, 19.073], [0.993, 5.392, 14.086], [4.273, 9.731, 18.826], [0.558, 8.887, 12.12], [2.878, 4.336, 17.098], [6.66, 9.365, 16.633], [4.917, 2.054, 19.134], [9.145, 5.376, 15.04], [3.26, 8.112, 19.53], [4.885, 0.76, 16.698], [1.052, 0.172, 14.146], [4.905, 1.896, 15.192], [1.662, 0.696, 15.945], [7.278, 5.759, 15.067], [10.261, 3.68, 12.212], [9.892, 5.236, 13.243], [4.807, 8.986, 14.908], [3.101, 6.095, 15.353], [8.494, 10.455, 16.787], [7.354, 7.476, 14.732], [0.172, 7.845, 18.378], [3.406, 8.43, 10.794], [4.751, 9.255, 16.729]]}, "structure_after_r2SCAN": {"cell_angstrom": [10.5, 10.5, 30.0], "elements": "O O Si O O O O Si Si O O Si O O O Si O O Si Si Si O O Si O O O Si O O Si Si O O O O O Si Si O O O Si Si O O Si O O Si O O O O O O O O O Si O Si Si O O O O Si Si O O Si O Hf O Hf O Hf Hf O O Hf Hf O O O O Hf O O O O O O O Hf O Hf O Hf O Hf O O Hf O O Hf O O O Hf O Hf O O O O O Hf O O O Hf O O O O Hf Hf O Hf Hf Hf O O O Hf O O O O O Hf O O O O O O O O O O O O O Nb O O Nb Nb Nb O Nb O O Nb O Nb O Nb", "tags": "0111010001010011100100100000110011000100101011101110101000011010111101111122111211212222112221121111121221112222222211111211121212211212222112221111111111111111111111111111", "positions_angstrom": [[2.293, 9.936, 7.292], [6.802, -0.008, 10.626], [3.728, 6.909, 11.243], [2.684, 5.786, 10.658], [10.026, 10.475, 7.498], [9.125, 8.933, 10.73], [7.614, 9.796, 6.189], [3.198, 8.731, 6.698], [0.568, 2.601, 8.766], [4.713, 1.922, 12.885], [9.346, 1.275, 5.401], [2.834, 9.89, 10.443], [1.461, 1.271, 8.773], [9.196, 4.045, 5.532], [5.658, 3.994, 11.769], [6.519, 6.401, 9.833], [7.083, 8.549, 12.354], [6.15, 9.936, 8.344], [1.002, 10.329, 8.192], [7.234, 4.113, 11.622], [3.392, 6.002, 7.574], [3.493, 7.612, 7.851], [3.345, 9.225, 20.77], [0.441, 7.893, 5.898], [5.853, 1.203, 6.383], [0.282, 7.858, 7.539], [1.754, 5.787, 7.641], [6.083, 5.442, 6.84], [7.094, 7.885, 9.835], [4.153, 0.218, 9.87], [0.398, 6.431, 8.35], [9.341, 2.633, 6.321], [7.469, 5.214, 10.44], [3.449, 3.212, 10.776], [2.081, 8.043, 5.626], [0.166, 2.857, 7.224], [4.703, 9.292, 6.216], [2.869, 4.385, 9.83], [6.062, 10.117, 6.728], [10.09, 9.16, 5.317], [3.774, 6.792, 12.857], [6.029, 2.026, 8.844], [3.842, 5.616, 13.939], [9.2, 10.286, 6.092], [1.474, 9.5, 9.55], [1.422, 3.856, 9.34], [0.881, 10.414, 12.501], [9.614, 5.577, 7.754], [10.15, 0.924, 12.006], [4.275, 3.282, 12.165], [9.845, 2.391, 9.786], [6.267, 6.156, 8.283], [3.402, 1.6, 15.122], [4.55, 5.86, 6.373], [2.252, 0.272, 11.681], [10.116, 6.56, 5.386], [7.469, 5.895, 6.067], [5.995, 3.833, 6.844], [8.076, 2.392, 7.301], [5.73, 0.495, 9.49], [9.775, 6.647, 12.245], [9.087, 5.544, 6.177], [9.565, 2.309, 11.375], [3.85, 4.76, 8.544], [5.293, 5.345, 14.665], [7.804, 4.694, 13.025], [5.146, 6.452, 10.659], [10.238, 7.841, 11.198], [6.465, 2.39, 7.326], [7.968, 2.662, 11.45], [0.255, 6.909, 9.905], [7.506, 9.027, 10.889], [7.786, 1.686, 20.446], [8.445, 3.456, 20.227], [4.999, 0.025, 22.44], [8.491, 1.287, 24.019], [0.277, 6.304, 16.851], [1.471, 5.16, 20.24], [4.615, 5.44, 16.78], [6.737, 2.438, 24.448], [9.52, 8.689, 17.953], [7.016, 8.836, 14.266], [10.237, 3.872, 22.916], [7.809, 0.205, 18.312], [4.998, 5.275, 22.434], [10.244, -0.004, 24.393], [1.487, 0.03, 22.435], [4.993, 6.534, 24.016], [8.914, 9.317, 14.884], [6.679, 5.323, 16.86], [10.246, 7.688, 24.446], [8.494, 8.003, 22.632], [4.996, 8.002, 22.627], [6.692, 9.618, 20.728], [10.298, 3.956, 20.815], [4.992, 1.287, 24.019], [3.004, 9.642, 16.242], [4.959, 5.279, 20.381], [3.118, 6.522, 20.725], [6.912, 1.842, 17.517], [8.625, 3.047, 18.259], [1.488, 1.288, 24.018], [1.35, 3.735, 18.709], [1.488, 2.754, 22.626], [1.49, 6.538, 24.012], [10.463, 6.487, 19.781], [3.257, 3.961, 20.622], [1.451, 4.825, 16.123], [6.747, -0.003, 24.39], [4.99, 2.749, 22.624], [3.24, 5.245, 24.378], [10.244, 9.124, 22.919], [8.486, 5.28, 22.435], [3.239, 3.868, 22.914], [8.488, 2.753, 22.628], [1.482, 5.278, 22.432], [3.048, 1.223, 20.128], [4.378, 7.37, 17.328], [5.303, 7.066, 19.677], [3.37, 2.81, 18.726], [2.281, 6.382, 18.471], [3.241, 7.685, 24.444], [2.18, 1.502, 17.62], [4.905, 0.163, 20.214], [10.228, 9.361, 20.821], [6.741, 5.245, 24.392], [10.476, 1.06, 19.521], [6.741, 7.687, 24.449], [8.501, -0.123, 20.233], [6.746, 9.12, 22.922], [8.499, 0.03, 22.437], [1.446, -0.115, 20.243], [10.661, 2.25, 17.812], [6.739, 3.872, 22.918], [3.453, 4.212, 13.222], [10.238, 2.439, 24.446], [3.241, -0.004, 24.386], [8.492, 6.535, 24.02], [3.24, 2.436, 24.444], [4.81, 4.426, 18.575], [6.7, 4.256, 20.741], [1.493, 8.004, 22.622], [10.237, 5.246, 24.388], [3.244, 9.12, 22.919], [10.641, 0.376, 16.716], [0.586, 3.074, 16.067], [6.494, 0.324, 14.087], [8.233, 1.235, 16.126], [6.264, 2.939, 15.614], [1.722, 8.862, 18.84], [0.963, 5.179, 14.148], [4.597, 9.476, 18.637], [0.657, 8.818, 12.139], [3.204, 3.951, 16.83], [6.941, 9.01, 16.535], [5.287, 1.769, 18.927], [9.115, 4.694, 15.058], [3.562, 7.746, 19.285], [5.438, 0.629, 16.533], [1.166, 0.135, 14.083], [5.331, 1.573, 14.703], [2.015, 0.561, 15.801], [7.295, 5.187, 15.128], [10.262, 3.575, 12.171], [9.884, 5.054, 13.276], [5.052, 8.589, 14.864], [3.057, 5.964, 15.316], [8.868, 10.032, 16.574], [7.549, 6.899, 14.713], [0.398, 7.465, 18.3], [3.385, 8.427, 10.884], [5.054, 9.138, 16.63]]}, "run_times": ["melt and quench of 2 cells with the learned potential PET-MAD, 64 runs (172 atoms): 2,460 to 5,323 s each on 4 vCPUs (AMD EPYC, Intel Xeon).", "r²SCAN relaxation, 128 runs (172 atoms): 103 to 619 s each on 16 vCPUs (AMD EPYC, Intel Xeon).", "HSE06 single point, 4 runs (172 atoms): 422 to 573 s each on 16 vCPUs (AMD EPYC)."]}